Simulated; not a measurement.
{"formula": "Rb4SrCl6", "space_group": "R-3c", "property": "relaxed structure and formation energy", "method": {"name": "r²SCAN+rVV10", "program": "dft", "known_error": "On compounds with a large volume per atom in our tests, it missed measured formation enthalpies by 0.06 eV per atom and volumes by 1.7% on average. Its competing phases and elements may have used any of our builds. Put on one zero, their energies agreed within 0.13 meV per atom in nine of ten, but about one magnetic run in fifty ended in another state."}, "notes": ["A learned potential took the relaxation's first steps, and DFT finished it. No distortion of lower symmetry was looked for, except any that an order of spins or orbitals brings, so the crystal may be unstable against one.", "The hull is built from a list of measured and predicted phases of these elements, in the same method. Most of those were relaxed by a learned potential and then loosely by DFT, which in a few left the potential's cell as it was.", "A label such as Rb1 counts that element's sites, in the structure's order.", "The formation energy is relative to bcc Rb, fcc Sr (ferromagnetic in r²SCAN+rVV10, unlike the real metal; the moments lower that metal by about 8 meV per Sr atom) and Cl₂ molecules.", "Our list of phases has no other structure of this formula, so none was compared.", "The gap of a halide in r²SCAN+rVV10 is typically 25 to 35% too narrow, by our tests."], "structure": {"cell": {"a": 12.629, "c": 15.766}, "sites": [["Rb", "6a", 0, 0, 0.25], ["Rb", "18e", 0.374, 0, 0.25], ["Sr", "6b", 0, 0, 0], ["Cl", "36f", 0.0301, 0.1964, 0.3945]], "relaxed_in": "r²SCAN+rVV10", "before_relaxation": {"source": "a calculated one from the Alexandria database", "space_group": "R-3c", "cell": {"a": 13.033, "c": 16.106}, "sites": [["Rb", "6a", 0, 0, 0.25], ["Rb", "18e", 0.3687, 0, 0.25], ["Sr", "6b", 0, 0, 0], ["Cl", "36f", 0.029, 0.1924, 0.3953]]}}, "values": {"formation_energy_eV_per_atom": -2.45, "energy_above_hull_meV_per_atom": 18, "cohesive_energy_eV_per_atom": 3.64, "band_gap_eV": 5.61, "gap_is_direct": true, "least_direct_gap_eV": 5.61, "density_g_per_cm3": 2.94, "volume_Å3_per_atom": 32.99, "magnetic_order": "none", "dimensions_of_bonding": 3, "is_polar": false, "nearest_neighbours_Å": {"Sr–Cl": 2.85, "Rb–Cl": 3.25}, "neighbours": {"Rb1": "6 Cl at 3.25 Å [distorted RbCl₆ trigonal prism]", "Rb2": "8 Cl (2 at 3.35, 4 at 3.41 and 2 at 3.55 Å)", "Sr": "6 Cl at 2.85 Å [SrCl₆ octahedron]", "Cl": "1 Sr at 2.85 Å and 5 Rb at 3.25 to 3.55 Å"}, "shortest_distances_of_other_pairs_Å": {"Rb–Sr": 3.94}, "lowest_mixture_of_other_formulas": [{"formula": "RbCl", "space_group": "Pm-3m", "share_of_atoms": 0.636, "formation_energy_eV_per_atom": -2.282, "structure_is_from": "the Materials Project"}, {"formula": "RbSr2Cl5", "space_group": "P2_1/c", "share_of_atoms": 0.364, "formation_energy_eV_per_atom": -2.795, "structure_is_from": "the Materials Project"}], "energy_above_that_mixture_meV_per_atom": 18}, "notes_on_the_results": {"notes": ["The RbCl in the mixture lies 5 meV per atom below its usual form, which is in space group Fm-3m (COD 9009736).", "The relaxed crystal is itself among the listed phases, one from Alexandria.", "No moments survive from a start with parallel spins.", "The band gap is direct, at Γ. The valence bands are as high at a point near k = (0.28, 0.28, 0), to within 0.01 eV. Here k is in the reciprocal axes of the conventional cell."]}, "run_times": {"relaxation_and_ground_state": ["The learned potential PET-MAD, first guess at the structure, which DFT may not use (22 atoms): 13 s on 4 vCPUs (AMD EPYC).", "r²SCAN+rVV10 single point, 2 runs (22 atoms): 13 s (54 k-points) and 18 s (3×3×3 k-mesh, spin-polarised) on 4 vCPUs.", "r²SCAN+rVV10 relaxation (22 atoms, 3×3×3 k-mesh, 5 steps): 11 s on 16 vCPUs (AMD EPYC).", "r²SCAN+rVV10 single point with band energies, 2 runs (22 atoms, 3×3×3 k-mesh): 11 s (bands at 28 k-points) and 11 s (bands at 14 k-points) on 16 vCPUs (AMD EPYC).", "Together these used 12 vCPU-minutes."]}}